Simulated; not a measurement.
{"material": "amorphous MgAl₂O₄", "defect": "interstitial Li", "method": "These results are calculated by density functional theory, in the hybrid HSE06 unless a key names another functional. The film is modelled by 6 periodic cells, with no surface, which were chosen from 8 for a low energy and a wide gap. First the learned potential PET-MAD-S 1.6 quenched them from the melt at about 60 K/ps, with springs to keep hot anions from pairing. r²SCAN then aged each by keeping whichever of over 100 local disturbances lowered it, and r²SCAN+rVV10 relaxed it to zero stress. Plain r²SCAN then relaxed its atoms once more. Each site is a random hollow of a cell. The film only relaxes about the defect, and isn't melted or annealed with it, so an impurity that was there during growth may be bonded otherwise. The search can move the defect by a bond or more, and to another place at each charge. Our plane-wave PAW DFT code relaxed each charge at fixed volume and spin, first in r²SCAN (500 eV) from distorted starts and from the neighbouring charges' structures, and then in HSE06 (450 eV) from the best of those, at the k-point (¼, ¼, ¼), with Γ too for the band edges. Spin–orbit coupling and zero-point motion are left out. Charged cells have Kumagai and Oba's correction, and vertical levels that of Gake et al., both in our own code, with the film's dielectric constants from perturbation theory in r²SCAN, at Γ in one to three of its cells.", "known_error": "In our tests, mostly on vacancies, H and main-group guests in oxides and nitrides, a site's thermodynamic level in HSE06 moved by 0.05 eV in VASP at the same structures (root mean square), by 0.2 in a cell four times as large, and by 0.2 with 60% more starts, which moved a mean of six sites by 0.1. Most hardly moved, and a few by 1 eV or more. Those starts moved HSE06's vertical levels by 0.4 eV, and formation energies in both HSE06 and r²SCAN by 0.2, apart from two sites in Si₃N₄. Where we compared them, HSE06's gaps of such cells lay from about 1.5 eV under measured ones (SiO₂ and AlN) to about 1 over (Nb₂O₅), so whether a level near an edge is in a real film's gap isn't settled.", "check_against_measurements": "In HSE06, eleven vertical levels in amorphous oxides were 0.9 eV from measured absorption, photoemission and detrapping energies (root mean square), which misses our bar of 0.6, though an absorption also has the attraction that these leave out. The error in a change was 1.2 eV, against 2.1 for predicting none. HSE06's thermodynamic levels in two silicate glasses failed against redox potentials in melts: under 80% of pairs were in order, and changes were worse than predicting none. A melt compensates each charge and these cells don't, and the errors follow the defect's charge, by about 1 eV for each unit.", "definitions": "A level is the Fermi level at which two relaxed charges are equal in energy, whatever barrier lies between them. A vertical level keeps the atoms of its first charge, and has no attraction between electron and hole. Each method's edges are its own highest filled and lowest empty levels of the same cell with nothing added. They can be tail states, and they and the film's own traps can lie on the miscoordinated atoms that a fast quench leaves. U is the level at which a charge gains an electron less that at which it loses one. It is given only at sites where every carrier is on or beside the defect, and the spin on the Li changes in both steps with no bond between anions made or broken, so its mean needn't be the difference of the mean levels. A carrier counts as spread if under about half of it lies in a sphere of 15 atoms' volume. So small a cell can't hold a shallow, hydrogen-like state. A state with no unpaired electron is spin-restricted. Each method has its own state of each charge, which is the lowest that it found, except that one with a spread carrier has to be 0.7 eV lower to count, and one with a carrier trapped elsewhere 0.5 eV. Charges that weren't tried can be lower, as the film itself can trap further carriers. A bond is any contact within 0.45 Å of the covalent radii's sum that no third atom bridges at over 80°. Formation energies have the Fermi level at the method's own valence edge, and exchange atoms with bcc Li. They leave out what the glass itself gained, where undoing the defect shows a gain. If the Li held all the change, its formal valence would be the charge. An atom's spin or share is that in its Voronoi cell.", "charges_tried": ["+1", "0"], "site": "4 of 6", "place_angstrom": [9.17, 9.47, 0.57], "the_host_cells_atoms_by_number_of_bonds_in_r2scan": {"Al": {"4": 17, "5": 12, "6": 1}, "Mg": {"4": 2, "5": 10, "6": 3}, "O": {"3": 31, "4": 28, "5": 1}}, "structure_before_relaxing_made_from_the_r2scan_host": {"lattice_angstrom": [[10.444, 0.222, -0.094], [0.224, 10.214, -0.147], [-0.093, -0.145, 10.696]], "positions_angstrom": {"Al1": [1.56, 7.45, 5.1], "Al2": [9.04, 6.85, 1.68], "Al3": [9.81, 1.46, 1.77], "Al4": [3.2, 3.42, 0.84], "Al5": [8.44, 3.86, 2.87], "Al6": [8.09, 1.88, 8.45], "Al7": [9.81, 1.36, 4.62], "Al8": [7.35, 6.23, 4.12], "Al9": [9.14, 6.56, 6.67], "Al10": [1.12, 4.91, 5.64], "Al11": [6.88, 1.6, 2.47], "Al12": [9.56, 4.02, 7.74], "Al13": [4.34, 8.57, 5.95], "Al14": [4.89, 1.39, 5.29], "Al15": [9.99, 6.61, 9.59], "Al16": [1.63, 2.19, 6.66], "Al17": [5.8, 3.65, 0.7], "Al18": [0.41, 9.26, 9.66], "Al19": [5.21, 4.76, 3.37], "Al20": [2.48, 5.48, 3.13], "Al21": [4.63, 5.59, 9.39], "Al22": [2.87, 0.14, 8.32], "Al23": [5.43, 0.89, 10.17], "Al24": [9.54, 8.55, 4.09], "Al25": [2.09, 7.3, 8.08], "Al26": [6.61, 6.91, 7.16], "Al27": [8.11, 9.04, 8.88], "Al28": [4.19, 0.54, 2.51], "Al29": [6.11, 6.61, 1.08], "Al30": [0.45, 1.93, 9.69], "Mg31": [7.06, 9.34, 1.25], "Mg32": [1.3, 8.36, 2.09], "Mg33": [10.09, 9.68, 6.64], "Mg34": [7.19, 3.07, 5.45], "Mg35": [5.02, 8.3, 9.54], "Mg36": [2.17, 4.36, 9.06], "Mg37": [2.09, 2.47, 3.36], "Mg38": [4.05, 5.4, 6.24], "Mg39": [6.93, 9.64, 4.4], "Mg40": [0.44, 4.18, 1.06], "Mg41": [4.25, 7.99, 2.67], "Mg42": [4.82, 2.73, 8.03], "Mg43": [2.34, 0.21, 0.55], "Mg44": [2.3, 10.03, 4.06], "Mg45": [2.82, 6.97, 0.18], "O46": [9.09, 5.72, 8.35], "O47": [3.42, 5.05, -0.1], "O48": [1.19, 6.08, 9.14], "O49": [3.03, 9.58, 2.22], "O50": [10.14, 7.71, 5.7], "O51": [7.15, 3.19, 1.75], "O52": [6.05, 5.21, 0.01], "O53": [2.13, 6.29, 6.5], "O54": [0.07, 0.75, 0.32], "O55": [0.87, 3.11, 7.97], "O56": [8.77, 2.72, 4.21], "O57": [1.8, 3.33, 5.32], "O58": [7.84, 7.93, 4.11], "O59": [1.18, 5.92, 4.21], "O60": [5.8, 6.38, 2.85], "O61": [5.37, 2.8, 6.18], "O62": [1.35, 0.5, 9.12], "O63": [10.02, 5.01, 6.24], "O64": [6.7, 9.49, 9.87], "O65": [6.29, 1.48, 4.11], "O66": [3.06, 1.74, 1.6], "O67": [0.76, 8.47, 8.05], "O68": [2.63, 6.87, 2.15], "O69": [5.97, 6.66, 8.73], "O70": [1.65, 8.66, 0.1], "O71": [5.64, 9.43, 2.85], "O72": [3.16, 1.57, 7.33], "O73": [8.26, 0.61, 2.05], "O74": [6.42, 1.73, 8.91], "O75": [8.63, 5.62, 2.92], "O76": [0.89, 8.78, 4.16], "O77": [5.43, 9.94, 5.75], "O78": [9.87, 8.18, 2.36], "O79": [3.94, -0.04, 9.73], "O80": [4.83, 7.7, 0.66], "O81": [3.22, 8.86, 7.28], "O82": [6.76, 4.44, 4.1], "O83": [4.64, 3.85, 2.01], "O84": [7.59, 6.01, 5.95], "O85": [9.02, 10.15, 4.85], "O86": [0.5, 1.07, 3.29], "O87": [0.56, 0.92, 6.05], "O88": [10.03, 6.04, 0.49], "O89": [8.81, 0.24, 8.41], "O90": [9.7, 3.21, 1.79], "O91": [2.01, 4.08, 2.23], "O92": [7.96, 8.05, 7.43], "O93": [8.31, 2.92, 7.04], "O94": [5.66, 0.99, 1.31], "O95": [7.58, 7.48, 1.01], "O96": [4.03, 4.53, 8.05], "O97": [3.52, 1.23, 4.17], "O98": [3.22, 8.22, 4.66], "O99": [5.18, 7.06, 6.16], "O100": [3.52, 7.06, 9.07], "O101": [1.53, 3.05, 10.5], "O102": [9.43, 8.31, 9.82], "O103": [4.6, 2.6, 10.32], "O104": [3.79, 5.1, 4.29], "O105": [9.31, 2.89, 9.31], "Li106": [9.17, 9.47, 0.57]}}, "gap_in_hse06_ev": 5.07, "gap_in_r2scan_ev": 3.99, "levels": [{"charges": "+1/0", "above_valence_edge_in_hse06_ev": 5.23, "below_conduction_edge_in_hse06_ev": -0.16, "above_valence_edge_in_r2scan_ev": 4.31, "notes_on_hse06": ["Here it lies above the conduction edge, so charge 0 is at best metastable.", "Here a carrier lies mainly on the film's atoms beyond the defect's first neighbours at charge 0, in a trap that the film has anyway or that the defect made."]}], "states_in_hse06": [{"charge": "+1", "unpaired_electrons": 0, "lowest_of_the_charges_tried_at_fermi_levels": "throughout the gap", "formation_energy_in_r2scan_ev": -3.81, "correction_included_in_hse06_ev": 0.26, "bonds_of_the_added_Li": "O at 1.86, O at 1.89, O at 1.97, O at 2.22, Mg at 2.65 Å", "unpaired_electrons_tried_in_either_method": [0], "starts": {"HSE06": 1, "r²SCAN": 7}, "largest_force_ev_per_angstrom": 0.025, "relaxed_positions_of_atoms_that_moved_over_0.15_angstrom": {"Mg31": [6.42, 9.15, 1.15], "O80": [4.96, 7.8, 0.67], "Li106": [9.06, 9.21, 0.97]}}, {"charge": "0", "unpaired_electrons": 1, "carriers": "some trapped elsewhere in the film", "formation_energy_in_r2scan_ev": 0.5, "bonds_of_the_added_Li": "O at 1.87, O at 1.90, O at 1.95, O at 2.21, Mg at 2.65 Å", "atoms_with_most_spin": [{"atom": "Mg35", "spin": 0.19, "from_the_added_atom_angstrom": 4.6, "bonds": "O at 1.98, O at 2.10, O at 2.11, O at 2.13, O at 2.14 Å"}, {"atom": "Al26", "spin": 0.15, "from_the_added_atom_angstrom": 5.5, "bonds": "O at 1.73, O at 1.77, O at 1.82, O at 1.84 Å"}, {"atom": "Al13", "spin": 0.1, "from_the_added_atom_angstrom": 6.9, "bonds": "O at 1.76, O at 1.76, O at 1.79, O at 1.79 Å"}], "unpaired_electrons_tried_in_either_method": [1], "starts": {"HSE06": 2, "r²SCAN": 14}, "largest_force_ev_per_angstrom": 0.019, "relaxed_positions_of_atoms_that_moved_over_0.15_angstrom": {"Mg31": [6.37, 9.14, 1.13], "Mg35": [5.06, 8.28, 9.3], "Mg41": [4.19, 7.98, 2.81], "O69": [6.01, 6.52, 8.68], "O80": [4.94, 7.79, 0.61], "Li106": [9.01, 9.22, 0.98]}}]}